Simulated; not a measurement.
{"formula": "La8CuAl2", "space_group": "C2/m", "property": "relaxed structure and formation energy", "method": {"name": "r²SCAN", "program": "dft", "known_error": "On alloys and other crystals with few anions or none in our tests, it missed measured formation enthalpies by 0.05 eV per atom and volumes by 1.5% on average. Its competing phases and elements may have used any of our builds. Put on one zero, their energies agreed within 0.13 meV per atom in nine of ten, but about one magnetic run in fifty ended in another state."}, "notes": ["The hull is built from a list of measured and predicted phases of these elements, in the same method. Most of those were relaxed by a learned potential and then loosely by DFT, which in a few left the potential's cell as it was.", "In our tests the cohesive energies of 22 transition metals missed by 0.4 eV per atom on average, and a compound carries its elements' errors in proportion.", "The states at the Fermi level are averaged over about 0.1 eV.", "A label such as La1 counts that element's sites, in the structure's order.", "The formation energy is relative to double hcp La, fcc Cu and fcc Al.", "Our list of phases has no other structure of this formula, so none was compared."], "values": {"formation_energy_eV_per_atom": -0.201, "energy_above_hull_meV_per_atom": 19, "cohesive_energy_eV_per_atom": 4.07, "band_gap_eV": 0.0, "states_at_fermi_level_per_eV_per_atom": 0.83, "unenhanced_sommerfeld_coefficient_mJ_per_K2_per_mol_of_atoms": 1.95, "density_g_per_cm3": 6.03, "volume_Å3_per_atom": 30.76, "magnetic_order": "none", "dimensions_of_bonding": 3, "is_polar": false, "nearest_neighbours_Å": {"La–Cu": 3.06, "La–Al": 3.23}, "neighbours": {"La1": "1 Cu at 3.06 Å, 2 Al at 3.40 Å and 8 La at 3.40 to 3.91 Å", "La2": "1 Cu at 3.10 Å, 3 Al (2 at 3.23 and 1 at 3.37 Å) and 7 La at 3.33 to 3.90 Å", "La3": "4 Al (1 at 3.30, 2 at 3.38 and 1 at 3.72 Å) and 10 La at 3.33 to 4.32 Å", "La4": "2 Cu at 3.09 Å, 10 La at 3.13 to 4.32 Å and 1 Al at 3.37 Å [1 more Al at 4.25 Å]", "Cu": "8 La (2 at 3.06, 4 at 3.09 and 2 at 3.10 Å) [cube]", "Al": "10 La at 3.23 to 3.72 Å"}, "lowest_mixture_of_other_formulas": [{"formula": "La3Al", "space_group": "P6_3/mmc", "share_of_atoms": 0.727, "formation_energy_eV_per_atom": -0.259, "structure_is_from": "the Materials Project"}, {"formula": "La2Cu", "space_group": "Pnma", "share_of_atoms": 0.273, "formation_energy_eV_per_atom": -0.115, "structure_is_by_analogy": true}], "energy_above_that_mixture_meV_per_atom": 19}, "structure": {"cell": {"a": 19.215, "b": 5.315, "c": 6.907, "beta": 106.41}, "sites": [["La", "4i", 0.092, 0, 0.442], ["La", "4i", 0.1557, 0, 0.9537], ["La", "4i", 0.2883, 0, 0.7308], ["La", "4i", 0.4878, 0, 0.215], ["Cu", "2a", 0, 0, 0], ["Al", "4i", 0.322, 0, 0.2883]], "relaxed_in": "r²SCAN", "before_relaxation": {"source": "a calculated one from the Alexandria database", "space_group": "C2/m", "cell": {"a": 19.174, "b": 5.279, "c": 6.953, "beta": 105.45}, "sites": [["La", "4i", 0.0925, 0, 0.4516], ["La", "4i", 0.156, 0, 0.962], ["La", "4i", 0.2906, 0, 0.7176], ["La", "4i", 0.4857, 0, 0.218], ["Cu", "2a", 0, 0, 0], ["Al", "4i", 0.3199, 0, 0.2784]]}}, "notes_on_the_results": {"notes": ["DFT reaches this structure both by itself and after a learned potential has taken the relaxation's first steps. No distortion of lower symmetry was looked for, except any that an order of spins or orbitals brings, so the crystal may be unstable against one.", "No lower state came from starting with parallel or opposed spins."]}, "run_times": {"relaxation_and_ground_state": ["The learned potential PET-MAD, first guess at the structure, which DFT may not use (11 atoms): 16 s on 4 vCPUs (AMD EPYC).", "r²SCAN single point, 3 runs (11 atoms): from 23 s (120 k-points, light settings) to 55 s (36 k-points, spin-polarised) on 4 vCPUs (AMD EPYC), summing to 1.9 min.", "r²SCAN single point, 22 runs (11 atoms): from 14 s to 28 s (both of those: 120 k-points, spin-polarised, light settings) on 16 vCPUs (AMD EPYC), summing to 7.0 min.", "r²SCAN relaxation, 3 runs (11 atoms): from 13 s (48 k-points, 6 steps) to 28 s (144 k-points, 8 steps) on 16 vCPUs (AMD EPYC), summing to 61 s.", "r²SCAN single point with band energies (11 atoms, 144 k-points, bands at 236 k-points): 25 s on 16 vCPUs (AMD EPYC).", "Together these used 2.4 vCPU-hours."]}}